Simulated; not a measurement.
{"formula": "Sr2CuO2(CO3)", "space_group": "I4/m", "property": "altermagnetism and spin splitting", "method": {"name": "r²SCAN+U (U = 3 eV on Cu)", "program": "dft", "known_error": "Its classing of a given order agreed with a second analysis for all 137 antiferromagnets in our tests, and r²SCAN overstated the largest splitting by 40% in the one metal that we set against photoemission (Yang et al., arXiv:2405.12575)."}, "notes": ["In the calculated order, spins are opposed in all of the Cu–Cu pairs at 3.90 Å and in none at 5.52 Å. The real crystal's pattern can be another.", "A mean splitting is over a k-mesh with points where symmetry allows no splitting, which in our tests made it typically 5% too low, and can hide most of a small one.", "The remaining notes are on the crystal's structure and ground state.", "In our tests on ten oxides and oxychlorides of divalent Cu, the gap in r²SCAN with a U missed measured ones by 0.4 eV on average, and was from 1.0 too narrow to 0.4 too wide.", "r²SCAN+U can choose the wrong magnetic order, or give one to a crystal that really has none."], "structure": {"cell": {"a": 7.809, "c": 14.99}, "sites": [["Sr", "4e", 0, 0, 0.1285], ["Sr", "4e", 0, 0, 0.3518], ["Sr", "8g", 0, 0.5, 0.1358], ["Cu", "8f", 0.25, 0.25, 0.25], ["C", "8h", 0.2444, 0.2642, 0], ["O", "8h", 0.0785, 0.2659, 0], ["O", "16i", 0.0001, 0.2499, 0.2396], ["O", "16i", 0.1748, 0.2366, 0.4255]], "relaxed_in": "r²SCAN+U (U = 3 eV on Cu)", "starting_structure": "a calculated one from the Materials Project"}, "values": {"is_altermagnet": true, "largest_spin_moment_within_a_sphere_μB": 0.58, "wave_type": "d", "mean_splitting_in_the_top_1_eV_of_filled_states_eV": 0.013, "mean_splitting_in_the_bottom_1_eV_of_empty_states_eV": 0.017, "largest_splitting_in_those_filled_states_eV": 0.061, "is_clearly_below_other_sorts_of_order": false, "best_other_order_less_best_altermagnet_meV_per_magnetic_atom": -0.1}, "ground_state": {"method": "r²SCAN+U", "program": "dft", "energy_above_hull_meV_per_atom": 19, "magnetic_order": "antiferromagnetic"}, "notes_on_the_results": {"notes": ["It is an altermagnet, of d-wave type. No translation or inversion takes one spin's atoms to the other's, but a fourfold rotation does. So the two spins' bands are split, with a sign that changes across two surfaces through Γ. Of the orders that were searched, the best that isn't an altermagnet lies within 0.5 meV per Cu of it, which is too close to rank. That compares the best order of each sort on the structure and k-points of the search's rougher runs, and so leaves out what each gains by relaxing. Some planes of its magnetic atoms lie 7.5 Å apart, and with the spins reversed in every other period across those it would be no altermagnet. With no atom moved, that order lies within 0.5 meV per Cu of it, which is too close to rank. The energy that is given for the best other order counts that one too.", "The splittings leave out spin–orbit coupling, and are between each band and the same band of the other spin at its k-point. The largest splitting found in the top 1 eV of the filled states is 0.061 eV, between −0.61 and −0.55 eV from the valence top, at a point near k = (0.25, 0.25, 1). Bands are paired in order of energy, which understates a splitting where they cross. Here k is in the reciprocal axes of the conventional cell.", "The remaining notes are on the crystal's structure and ground state.", "The crystal's relaxation began in space group I-4 with 36 atoms in the primitive cell, and ended within 0.03 Å of the higher symmetry of space group I4/m."]}, "run_times": {"this_property": ["r²SCAN+U single point, 2 runs (spin-polarised): 31 s (72 atoms, 16 k-points) and 36 s (36 atoms, 32 k-points) on 16 vCPUs."]}}